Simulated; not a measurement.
{"material": "amorphous Zr₇₀La₃₀ oxide", "nominal_atomic_percent": {"La": 10.53, "O": 64.91, "Zr": 24.56}, "how_its_cells_were_made": "The learned potential PET-MAD-S 1.6 cooled 6 melts of about 98 atoms (starting temperature 3600 to 4200 K) at 79 to 93 K/ps, with its pressure corrected to DFT's, to 45% of their starting temperature, and then to 300 K in a few ps. VASP, in r²SCAN+rVV10 without spin, then relaxed each glass's atoms and volume at 0 K. Springs kept the hot anions from pairing. So fast a quench leaves more disorder than a real glass has, and the composition may really crystallise or unmix.", "cell": "Number 5 of 6. One cell's values scatter about the glass's.", "atoms_in_the_cell": {"La": 12, "O": 66, "Zr": 24}, "structure": {"method": "A learned potential's quench, last relaxed in r²SCAN+rVV10 by our DFT code.", "cubic_cell_side_angstrom": 11.279, "positions_angstrom": {"La": [[3.03, 5.09, 1.4], [10.02, 7.59, 7.21], [9.03, 3.92, 9.18], [8.71, 4.47, 5.03], [0.85, 8.72, 1.46], [7.37, 10.35, 8.68], [10.23, 3.67, 1.34], [3.63, 5.1, 5.85], [5.19, 9.0, 0.53], [10.63, 1.34, 6.97], [1.44, 6.35, 9.72], [3.99, 8.62, 7.71]], "O": [[0.84, 9.42, 7.09], [6.29, 1.55, 2.56], [10.05, 1.19, 1.26], [7.29, 4.04, 7.45], [1.14, 4.09, 2.48], [2.8, 9.79, 0.87], [2.35, 8.65, 9.45], [3.38, 2.35, 2.38], [3.44, 2.83, 4.86], [5.11, 0.46, 0.43], [7.81, 6.36, 6.15], [2.45, 6.46, 3.92], [7.59, 6.33, 3.62], [9.16, 1.6, 8.8], [0.33, 0.5, 9.07], [1.35, 4.17, 5.09], [2.04, 9.24, 3.82], [1.7, 1.08, 5.51], [10.74, 10.88, 5.04], [9.19, 7.71, 1.07], [8.77, 8.47, 4.82], [4.44, 10.44, 2.84], [8.14, 0.99, 6.35], [1.3, 6.5, 0.81], [11.16, 2.75, 10.54], [4.6, 3.04, 7.17], [10.69, 10.18, 10.93], [10.05, 9.72, 2.35], [9.23, 9.86, 7.34], [6.65, 3.43, 4.88], [2.64, 3.93, 9.95], [5.35, 1.18, 5.15], [6.36, 8.17, 7.38], [7.59, 8.76, 10.53], [9.92, 5.38, 3.03], [8.17, 0.01, 10.73], [11.0, 8.03, 9.29], [10.74, 5.94, 5.6], [5.0, 9.98, 9.51], [6.69, 9.98, 5.22], [6.66, 5.28, 9.82], [5.89, 4.0, 1.65], [2.0, 5.93, 7.35], [9.36, 5.24, 11.17], [9.96, 3.5, 6.73], [10.78, 2.32, 3.81], [11.26, 7.58, 3.39], [5.81, 8.09, 3.43], [5.87, 0.86, 8.11], [4.1, 7.17, 1.96], [5.29, 2.68, 10.25], [3.04, 1.03, 8.37], [4.65, 4.95, 3.62], [6.48, 6.86, 0.77], [1.35, 0.58, 2.71], [4.5, 7.51, 5.53], [10.88, 5.36, 8.58], [7.08, 9.94, 1.83], [3.38, 10.44, 6.23], [3.96, 5.99, 10.66], [1.15, 2.83, 7.68], [8.26, 2.73, 0.05], [4.78, 5.84, 7.91], [2.69, 1.1, 10.94], [8.45, 0.23, 3.68], [8.49, 6.73, 8.8]], "Zr": [[8.08, 6.71, 10.83], [0.59, 5.67, 3.84], [9.34, 7.49, 3.07], [1.5, 10.31, 5.39], [6.45, 2.32, 0.63], [3.62, 1.33, 6.37], [5.13, 2.9, 3.62], [6.55, 2.28, 6.69], [3.7, 8.1, 3.73], [0.46, 4.6, 6.95], [5.96, 6.09, 2.48], [6.3, 10.97, 3.41], [6.81, 6.11, 7.88], [0.7, 9.69, 9.15], [3.17, 0.37, 1.54], [8.74, 9.76, 0.67], [10.03, 0.93, 10.48], [4.53, 0.72, 9.72], [1.67, 2.47, 3.75], [10.41, 0.46, 3.05], [4.64, 4.58, 9.53], [1.65, 2.23, 9.56], [8.7, 10.5, 5.45], [6.71, 7.91, 5.24]]}}, "density": {"method": "The volume that VASP's r²SCAN+rVV10 gave after the learned potential's quench.", "known_error": "It was 4% from the measured density (root mean square) in 45 oxide glasses and dense films.", "g_per_cm3": 5.68}, "thermal_conductivity": {"method": "Calculated by the harmonic theory of Allen and Feldman, in r²SCAN+rVV10 without spin, by our plane-wave PAW DFT code. That relaxed the cell's atoms again at its volume, to 0.003 eV/Å, and found its force constants by perturbation theory, at 500 eV and Γ. They were interpolated to 4×4×4 wavevectors, with the long-ranged forces of the Born charges. A mode's diffusivity sums its couplings to the others by the heat flux, and we gave that sum's delta function a Gaussian's standard deviation of 1 meV, which is four spacings of the lower half of the modes. The modes have Bose–Einstein statistics, and the structure is frozen at every temperature. Anharmonicity, the long free paths of sound waves, any electrons' heat and a film's interfaces are left out.", "known_error": "It usually reads low, and it failed its check on films. For about 55 bulk oxide glasses at room temperature, it gave a median 0.8 of the measured value, and 0.65 to 1.1 for eight in ten. About a quarter of those were measured as diffusivities, which we multiplied by our own heat capacities. For 19 oxide and nitride films the median was 0.8 too, but that range was 0.5 to 1.6, and it predicted the changes between one laboratory's films no better than assuming none. In–Zn and In–Ga–Zn oxides read 0.45 to 0.75, and no oxide of Hf or Zr could be checked. Other temperatures are nearly unchecked, and the cold values can be much lower still, as Si₃N₄'s was at 100 K.", "at_300_k_w_per_m_k": 0.867, "along_x_y_and_z_at_300_k_w_per_m_k": [0.837, 0.847, 0.916], "by_temperature_w_per_m_k": {"100 K": 0.447, "150 K": 0.618, "200 K": 0.735, "250 K": 0.814, "300 K": 0.867, "400 K": 0.93, "500 K": 0.965, "600 K": 0.984}}, "dielectric_response": {"method": "Perturbation theory in r²SCAN+rVV10 by our DFT code, on a shifted 2×2×2 mesh, with the ions' part from the harmonic modes at Γ. One soft mode can dominate that part in a cell.", "known_error": "These weren't themselves checked against measurements. In 356 oxide cells both constants were a median 2% above those of a method in VASP, whose static constant erred by about 25% against measured oxides. That one was 1.6 to 1.8 times too high for five of nine films with much La or Zr, and only 0.4 to 0.6 of the four highest measured constants, those of Nb₂O₅, SrTa₂O₆, LaLuO₃ and a bismuth borate.", "electronic_dielectric_constant": 4.45, "static_dielectric_constant": 24.1, "mean_born_charges_e": {"La": 4.24, "O": -2.59, "Zr": 5.0}}, "run_times": ["r²SCAN+rVV10 relaxation, perturbation theory with a field and Allen–Feldman sums in our DFT code (102 atoms): 634 s on 16 vCPUs (AMD EPYC)."]}